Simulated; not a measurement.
{"formula": "Ba4Mg(CN2)4F2", "space_group": "P2_1/c", "property": "surface energy and band edges", "of": {"face": "(0 0 1)", "termination": "BaN2, with C at 0.64 Å beneath it as cut"}, "method": {"name": "r²SCAN on a slab, with HSE06 for the band edges that are marked so", "program": "dft", "known_error": "In our tests on ten faces, ionisation energies were on average 0.4 eV off in HSE06 and 0.8 in r²SCAN, and up to 1.1 and 1.7 too low (MgO), and seven faces' affinities 0.3 and 0.4 eV off on average, and up to 0.9 and 1.2; the surface energy is untested."}, "notes": ["The band edges are the crystal's own, and leave out the face's states in the gap.", "The cut parts a slightly buckled plane of atoms, and a face that ends in the whole plane can have very different values.", "The slab is bare and stoichiometric. A learned potential (PET-OMat) chose its cut and starting positions, from which r²SCAN relaxed it, with its middle held. A reconstruction may have been missed.", "The remaining notes are on the crystal's structure and ground state.", "The gap in r²SCAN is typically 20 to 30% too narrow, by our tests."], "caution": "Some of these results are doubtful; see the notes after them.", "values": {"surface_energy_J_per_m2": 0.77, "ionisation_energy_eV": 4.43, "electron_affinity_eV": 0.25, "ionisation_energy_hse06_eV": 4.94, "electron_affinity_hse06_eV": -0.02, "gap_at_face_eV": 3.32, "filled_surface_states_above_valence_top_eV": 0.3, "empty_surface_states_below_conduction_bottom_eV": 0.56, "tensile_surface_stress_averaged_over_directions_N_per_m": 0.1, "outer_atoms_move_out_from_slab_middle_A": {"N": -0.15, "Ba": -0.09}}, "structure": {"cell": {"a": 8.393, "b": 8.571, "c": 8.431, "beta": 109.19}, "sites": [["Ba", "4e", 0.2571, 0.1731, 0.7578], ["Ba", "4e", 0.2884, 0.6673, 0.9124], ["Mg", "2a", 0, 0, 0], ["C", "4e", 0.0068, 0.6439, 0.1446], ["C", "4e", 0.4242, 0.0552, 0.1597], ["N", "4e", 0.0014, 0.0427, 0.2555], ["N", "4e", 0.0136, 0.7481, 0.0473], ["N", "4e", 0.2821, 0.0024, 0.0897], ["N", "4e", 0.4362, 0.6122, 0.2674], ["F", "4e", 0.3707, 0.1298, 0.4981]], "relaxed_in": "r²SCAN", "starting_structure": "a calculated one from the Materials Project", "slab": {"atoms": 114, "thickness_A": 23.9, "surface_cell": {"a": 8.39, "b": 8.57, "gamma": 90.0}}}, "ground_state": {"method": "r²SCAN", "program": "dft", "energy_above_hull_meV_per_atom": 0, "magnetic_order": "none"}, "notes_on_the_results": {"notes": ["Relaxing moves F atoms by up to 1.2 Å, so the values are of a face that has rearranged, and may no longer end as it was cut.", "The lowest of the face's empty states lies only 0.81 eV under the vacuum level, and so may reach well outside the face.", "The cut breaks 13.9 Ba–N (2.82 to 3.16 Å), 5.6 Ba–C (2.97 to 3.13 Å), 2.8 Ba–F (2.69 Å) and 2.8 Mg–N (2.18 Å) bonds per nm², besides 5.6 Ba–N (3.23 to 3.26 Å) contacts, for the two new faces together.", "Another cut of this face gives 0.7 J/m², as the mean of its two sides."]}, "run_times": {"this_property": ["The learned potential PET-OMat, first guess at the structure, which DFT may not use (38 atoms): 11 s on 4 vCPUs (AMD EPYC).", "The learned potential PET-OMat, screening and relaxations of candidate slabs, 4 runs: from 2.2 min (at most 128 atoms, 1 face) to 15 min (at most 128 atoms, 12 faces) on 16 vCPUs (AMD EPYC), summing to 28 min.", "r²SCAN relaxation in a fixed cell, 8 runs (4 k-points, cell with vacuum): from 41 s (76 atoms, 7 steps) to 77 s (114 atoms, 8 steps) on 16 vCPUs (AMD EPYC), summing to 7.7 min.", "r²SCAN single point, 16 runs: from 12 s (38 atoms, 36 k-points) to 90 s (114 atoms, 9 k-points, cell with vacuum) on 16 vCPUs (AMD EPYC), summing to 10 min.", "r²SCAN single point with band energies, 4 runs (114 atoms, 9 k-points, cell with vacuum): from 2.4 min to 3.9 min (both of those: bands at 20 k-points) on 16 vCPUs (AMD EPYC), summing to 12 min.", "r²SCAN single point with band energies, 2 runs (38 atoms, bands at 1 k-point): 15 s (12 k-points) and 20 s (20 k-points) on 4 vCPUs (AMD EPYC).", "HSE06 single point with band energies (38 atoms, 12 k-points, bands at 1 k-point): 33 s on 16 vCPUs (AMD EPYC).", "HSE06 single point, 4 runs (76 atoms, 4 k-points, cell with vacuum): 71 s to 1.9 min each on 16 vCPUs (AMD EPYC), summing to 6.4 min.", "Together these used 17 vCPU-hours.", "These runs were for 4 cuts of its faces together."]}}